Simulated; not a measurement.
{"formula": "Ge", "space_group": "Fd-3m", "property": "a dopant's or impurity's charge states, levels and formation energy", "of": {"defect": "interstitial Zn"}, "series": ["Guests between the atoms in Ge (Fd-3m)", "Zn between the atoms in different crystals"], "results": {"r²SCAN": {"method": {"name": "r²SCAN supercell at one k-point, searched from several starting structures in PBEsol, corrected for its size, and set against HSE06's band edges, with the energies of the states that are stable or nearly so from a larger supercell of 128 atoms at four k-points", "program": "VASP 6.6.1 for the supercells and the alignment of the band edges, and our DFT code for the host's permittivities, gap in HSE06 and competing phases, with our own scripts for the search, the relaxations and the size correction", "known_error": "As it's run here, against 10 measured levels of interstitials (all in Si or Ge), this method was 0.08 eV off on average, or 7% of the gap (18% at worst), where guessing mid-gap is 27% off. Any that it didn't find in the gap (2) count as at its edge. That passed our mark. For impurities of all sorts it missed our pass mark in Ge, since it lacked over a fifth of the levels and it often mistook the change from one guest to another: 29 levels were 24% of the gap off on average, and mostly too high. The tests of the method as it's run here weren't blind: the calculation, and our rules for which values count, were refined after results on those cases had been seen, though nothing was fitted to them. Formation energies were checked only for 8 interstitial 3d metals in Si, and were 0.43 eV (16%) from measured ones on average, and mostly too low.", "formation_energies": "They are VASP's, all lowered by 0.03 eV, which is our DFT code's difference from it on single points at a charge of 0, each with its own elements. That is because VASP's PAW files here are lighter."}, "values": {"host_band_gap_in_HSE06_eV": 0.76, "stable_charges": [2, 1, 0], "transition_levels": [{"charges": "+2/+1", "above_valence_band_eV": 0.01, "below_conduction_band_eV": 0.75}, {"charges": "+1/0", "above_valence_band_eV": 0.37, "below_conduction_band_eV": 0.39}], "formation_energy_with_fermi_level_at_valence_band_top_eV": {"+2": 2.27, "+1": 2.28, "0": 2.65, "-1": 4.05}, "formation_energy_with_fermi_level_in_mid_gap_eV": 2.65, "growth_for_these_energies": {"favours_the_defect": "most", "chemical_potentials_from_elements_at_0_K_eV": {"Zn": 0.0}, "in_equilibrium_with": ["elemental Zn"]}, "unpaired_electrons": {"+2": 0, "+1": 1, "0": 0}, "capture_of_a_carrier": {"check_of_the_relaxation_energy": {"method": "r²SCAN in VASP, on its own structures, corrected for each cell's size", "in_the_first_supercell_at_one_k_point_eV": 0.06, "in_128_atoms_with_four_k_points_eV": 0.02}, "charge_before": 1, "captures": "electron", "zero_phonon_line_eV": 0.39, "relaxation_energy_eV": 0.06, "mean_phonon_energy_meV": null, "huang_rhys_factor": null, "classical_barrier_to_nonradiative_capture_eV": null, "emission_peak_if_radiative_eV": 0.33, "emission_width_at_300_K_eV": 0.13}}, "bader_charges": {"method": "Bader's partition of r²SCAN's density in our DFT code, on VASP's structures and spins, in units of e. They are usually much smaller than formal charges.", "by_the_cell's_charge": {"+2": {"guest": 0.56, "nearest_neighbours": [{"element": "Ge", "count": 10, "mean_charge": -0.04, "in_the_perfect_crystal": 0.0}]}, "+1": {"guest": 0.38, "nearest_neighbours": [{"element": "Ge", "count": 10, "mean_charge": -0.03, "in_the_perfect_crystal": 0.0}]}, "0": {"guest": 0.16, "nearest_neighbours": [{"element": "Ge", "count": 10, "mean_charge": -0.02, "in_the_perfect_crystal": 0.0}]}}}, "second_code": {"method": "Our DFT code repeated the stable states in r²SCAN as single points on VASP's structures and spins, with its own PAW files and its own energies of the elements. It then searched each for a lower electronic state, with the spin free and the atoms held. The structures, the band edges, any change in a larger supercell and any hydrogen-like estimate are taken from the first calculation, so those aren't checked.", "levels_above_valence_band": {"(+2/+1)": {"VASP_eV": 0.01, "dft_eV": 0.02, "difference_as_percent_of_the_gap": 1.6}, "(+1/0)": {"VASP_eV": 0.37, "dft_eV": 0.38, "difference_as_percent_of_the_gap": 1.1}}, "formation_energy_from_the_elements_in_mid_gap": {"VASP_eV": 2.68, "dft_eV": 2.65, "difference_as_percent": -1.3}, "search_by_charge": {"+2": "It found no state more than 0.05 eV lower.", "+1": "It found no state more than 0.05 eV lower.", "0": "It found no state more than 0.05 eV lower."}}, "g0w0": {"method": "Our DFT code ran G₀W₀ from r²SCAN, without spin–orbit coupling, on the host's own cell, with a k-mesh of 4×4×4, and on the defect's closed shells, with the supercell's 54 sites and one k-point. A closed shell's quasiparticle gives the level with the atoms held, and our own code corrects that for the cell's size, taking its charge as a point. VASP's energy of the relaxation that follows is added where an electron leaves, and subtracted where one arrives. A level that takes several electrons at once is the mean of its steps. These levels weren't converged in the cell's size or checked against measurements, and a d or f level can depend strongly on the functional from which G₀W₀ starts.", "host's_gap_eV": 0.74, "levels": {"(+2/+1)": {"r²SCAN's_level_as_percent_of_HSE06's_gap": 1, "G₀W₀'s_level_above_its_valence_band_eV": 0.1, "as_percent_of_its_gap": 13, "steps": [{"from_charge": 2, "to_charge": 1, "G₀W₀'s_level_with_the_atoms_held_eV": 0.18, "r²SCAN's_relaxation_energy_eV": 0.09, "change_in_a_larger_supercell_eV": 0.01}]}, "(+1/0)": {"r²SCAN's_level_as_percent_of_HSE06's_gap": 48, "G₀W₀'s_level_above_its_valence_band_eV": 0.5, "as_percent_of_its_gap": 67, "steps": [{"from_charge": 0, "to_charge": 1, "G₀W₀'s_level_with_the_atoms_held_eV": 0.47, "r²SCAN's_relaxation_energy_eV": 0.05, "change_in_a_larger_supercell_eV": -0.02}]}}}}, "HSE06": {"method": {"name": "HSE06 supercell at one k-point, with the atoms relaxed from where r²SCAN left them after a search in PBEsol, and corrected for its size, with r²SCAN's changes of energy in a larger supercell of 128 atoms at four k-points", "program": "Our DFT code, after the semilocal runs in VASP 6.6.1, with our own scripts for the search, the relaxations and the size correction", "known_error": "As it's run here, against 9 measured levels of interstitials (all in Si or Ge), this method was 0.13 eV off on average, or 12% of the gap (28% at worst), where guessing mid-gap is 26% off. Any that it didn't find in the gap (2) count as at its edge. That missed our pass mark, since it lacked over a fifth of the levels. It gave no value for 1 more. For impurities of all sorts it missed our pass mark in Ge, since it lacked over a fifth of the levels and it often mistook the change from one guest to another: 30 levels were 24% of the gap off on average, and mostly too high. The tests of the method as it's run here weren't blind: the calculation, and our rules for which values count, were refined after results on those cases had been seen, though nothing was fitted to them."}, "values": {"host_band_gap_eV": 0.76, "stable_charges": [2, 1, 0], "transition_levels": [{"charges": "+2/+1", "above_valence_band_eV": 0.11, "below_conduction_band_eV": 0.65}, {"charges": "+1/0", "above_valence_band_eV": 0.47, "below_conduction_band_eV": 0.28}], "capture_of_a_carrier": {"check_of_the_relaxation_energy": {"method": "r²SCAN in VASP, on its own structures, corrected for each cell's size", "in_the_first_supercell_at_one_k_point_eV": 0.05, "in_128_atoms_with_four_k_points_eV": 0.02}, "charge_before": 0, "captures": "hole", "zero_phonon_line_eV": 0.47, "relaxation_energy_eV": 0.05, "mean_phonon_energy_meV": null, "huang_rhys_factor": null, "classical_barrier_to_nonradiative_capture_eV": null, "emission_peak_if_radiative_eV": 0.43, "emission_width_at_300_K_eV": 0.12}}}, "DD-RSH-CAM": {"method": {"name": "DD-RSH-CAM supercell at one k-point, with the atoms relaxed from where r²SCAN left them after a search in PBEsol, and corrected for its size, with r²SCAN's changes of energy in a larger supercell of 128 atoms at four k-points", "program": "Our DFT code, after the semilocal runs in VASP 6.6.1, with our own scripts for the search, the relaxations and the size correction", "known_error": "As it's run here, against 9 measured levels of interstitials (all in Si or Ge), this method was 0.23 eV off on average, or 20% of the gap (54% at worst), and mostly too high, where guessing mid-gap is 26% off. Any that it didn't find in the gap (2) count as at its edge. That missed our pass mark, since it lacked over a fifth of the levels. It gave no value for 1 more. For impurities of all sorts it missed our pass mark in Ge, since it lacked over a fifth of the levels and it often mistook the change from one guest to another: 30 levels were 23% of the gap off on average, and mostly too high. The tests of the method as it's run here weren't blind: the calculation, and our rules for which values count, were refined after results on those cases had been seen, though nothing was fitted to them."}, "values": {"host_band_gap_eV": 0.71, "stable_charges": [2, 1, 0], "transition_levels": [{"charges": "+2/+1", "above_valence_band_eV": 0.08, "below_conduction_band_eV": 0.63}, {"charges": "+1/0", "above_valence_band_eV": 0.43, "below_conduction_band_eV": 0.28}], "capture_of_a_carrier": {"check_of_the_relaxation_energy": {"method": "r²SCAN in VASP, on its own structures, corrected for each cell's size", "in_the_first_supercell_at_one_k_point_eV": 0.05, "in_128_atoms_with_four_k_points_eV": 0.02}, "charge_before": 0, "captures": "hole", "zero_phonon_line_eV": 0.43, "relaxation_energy_eV": 0.04, "mean_phonon_energy_meV": null, "huang_rhys_factor": null, "classical_barrier_to_nonradiative_capture_eV": null, "emission_peak_if_radiative_eV": 0.39, "emission_width_at_300_K_eV": 0.11}}}}, "agreement": "The functionals r²SCAN, HSE06 and DD-RSH-CAM agree that this defect can turn positive (a donor level), and that it is stable at a charge of +2, +1 and 0. A level counts here however deep it is, and needn't dope the crystal. Of the levels that can be compared, (+2/+1) differs most: r²SCAN, HSE06 and DD-RSH-CAM put it 1%, 14% and 11% of the way up their gaps, and differ by 13% of the gap. These results aren't independent: the hybrids start from r²SCAN's structures and spins, or from each other's, and try no other charge, and r²SCAN takes HSE06's band edges.", "formation_energy_from_the_elements_in_mid_gap": {"about": "The guest comes from its element at 0 K, and any atom that it replaces returns to its own, so no compound limits their chemical potentials. The Fermi level is in the middle of HSE06's gap, and each method has its own lowest charge there. The elements have r²SCAN's structures and magnetic orders in each method, but for weak moments and moves worth under 0.05 eV, and any change that r²SCAN found in a larger supercell is added in each. Unless it's noted otherwise, the r²SCAN and rev-vdW-DF2 values are VASP's, shifted by our DFT code's difference from it on single points in r²SCAN. The HSE06 value comes from the same code and supercells as its levels, with no dispersion forces. The rev-vdW-DF2 value comes from single points in VASP on r²SCAN's structures and spins, at each charge within 0.5 eV of the lowest in r²SCAN. HSE06's and rev-vdW-DF2's formation energies haven't been checked against measurements. The charge in mid-gap is 0 in r²SCAN, +1 in HSE06, 0 in rev-vdW-DF2.", "r²SCAN": {"program": "VASP, shifted towards our DFT code", "charge": 0, "energy_eV": 2.65}, "HSE06": {"program": "our DFT code", "charge": 1, "energy_eV": 2.62, "by_charge_with_fermi_level_at_valence_band_top_eV": {"+2": 2.13, "+1": 2.24, "0": 2.71}}, "rev-vdW-DF2": {"program": "VASP, shifted towards our DFT code", "charge": 0, "energy_eV": 2.35}, "agreement": {"on_the_sign": "they agree", "spread_eV": 0.3, "spread_as_percent_of_the_mean_size": 12}}, "explaining_quantities": {"about": "These are for the first supercell, and the charges that came out stable, except those whose energy is only an estimate. Each functional relaxes from the last one's structure, and stops once it's predicted to gain under 8 meV more (16 in r²SCAN, after its first step), so distances may be a few hundredths of an Å off its own minimum, or still the last one's. One k-point can split bonds that should be equal, by as much as 6% for a soft centre in a narrow gap, and so a splitting of that size doesn't show a real distortion. A guest's move off its site may be false too. Orbitals are Kohn–Sham ones at the supercell's one k-point, which misses the band edges, and count from that functional's own valence-band top with no correction for the cell's charge, so they aren't transition levels. The nearest atoms needn't all be bonded.", "host_band_edges_on_r²SCAN's_structure_with_the_mean_potentials_aligned": {"r²SCAN": {"valence_band_top_eV": 0.0, "conduction_band_bottom_eV": 0.39}, "HSE06": {"valence_band_top_eV": -0.14, "conduction_band_bottom_eV": 0.62}}, "host_static_permittivity_in_r²SCAN_principal_values": [17.6, 17.6, 17.6], "r²SCAN": {"moments_and_shares": "within VASP's atomic spheres", "by_charge": {"+2": {"nearest_atoms_Å": {"Ge": [2.55, 2.56, 2.56, 2.56, 2.71, 2.74, 2.84, 2.94, 3.06, 3.09]}, "largest_move_of_a_host_atom_Å": 0.22, "the_cell's_moment_μB": 0, "highest_filled_orbital": {"eV": -0.3, "percent_on_the_guest": 2}, "lowest_empty_orbital": {"eV": 0.2, "percent_on_the_guest": 23}}, "+1": {"no_atom_moved_in_this_functional": true, "nearest_atoms_Å": {"Ge": [2.52, 2.57, 2.57, 2.59, 2.8, 2.81, 2.86, 2.87, 2.94, 2.94]}, "largest_move_of_a_host_atom_Å": 0.13, "the_cell's_moment_μB": 1, "moment_on_the_guest_μB": 0.18, "highest_filled_orbital": {"eV": 0.13, "percent_on_the_guest": 25}, "lowest_empty_orbital": {"eV": 0.38, "percent_on_the_guest": 25}}, "0": {"no_atom_moved_in_this_functional": true, "nearest_atoms_Å": {"Ge": [2.54, 2.54, 2.55, 2.56, 2.8, 2.85, 2.86, 2.87, 2.89, 2.91]}, "largest_move_of_a_host_atom_Å": 0.11, "the_cell's_moment_μB": 0, "highest_filled_orbital": {"eV": 0.32, "percent_on_the_guest": 25}, "lowest_empty_orbital": {"eV": 1.0, "percent_on_the_guest": 2}}}}, "HSE06": {"moments_and_shares": "Hirshfeld's and Voronoi's, in our DFT code", "by_charge": {"+2": {"nearest_atoms_Å": {"Ge": [2.53, 2.57, 2.57, 2.62, 2.76, 2.78, 2.84, 2.94, 3.0, 3.02]}, "largest_move_of_a_host_atom_Å": 0.17, "the_cell's_moment_μB": 0, "highest_filled_orbital": {"eV": -0.37, "percent_on_the_guest": 1}, "lowest_empty_orbital": {"eV": 0.54, "percent_on_the_guest": 20}}, "+1": {"no_atom_moved_in_this_functional": true, "nearest_atoms_Å": {"Ge": [2.52, 2.57, 2.57, 2.59, 2.8, 2.81, 2.86, 2.87, 2.94, 2.94]}, "largest_move_of_a_host_atom_Å": 0.13, "the_cell's_moment_μB": 1, "moment_on_the_guest_μB": 0.2, "highest_filled_orbital": {"eV": 0.24, "percent_on_the_guest": 20}, "lowest_empty_orbital": {"eV": 0.75, "percent_on_the_guest": 20}}, "0": {"no_atom_moved_in_this_functional": true, "nearest_atoms_Å": {"Ge": [2.54, 2.54, 2.55, 2.56, 2.8, 2.85, 2.86, 2.87, 2.89, 2.91]}, "largest_move_of_a_host_atom_Å": 0.11, "the_cell's_moment_μB": 0, "highest_filled_orbital": {"eV": 0.44, "percent_on_the_guest": 19}, "lowest_empty_orbital": {"eV": 1.37, "percent_on_the_guest": 2}}}}, "DD-RSH-CAM": {"moments_and_shares": "Hirshfeld's and Voronoi's, in our DFT code", "by_charge": {"+2": {"nearest_atoms_Å": {"Ge": [2.56, 2.58, 2.58, 2.6, 2.73, 2.76, 2.84, 2.93, 3.03, 3.06]}, "largest_move_of_a_host_atom_Å": 0.21, "the_cell's_moment_μB": 0, "highest_filled_orbital": {"eV": -0.33, "percent_on_the_guest": 1}, "lowest_empty_orbital": {"eV": 0.5, "percent_on_the_guest": 19}}, "+1": {"nearest_atoms_Å": {"Ge": [2.54, 2.57, 2.58, 2.59, 2.82, 2.83, 2.86, 2.88, 2.93, 2.93]}, "largest_move_of_a_host_atom_Å": 0.13, "the_cell's_moment_μB": 1, "moment_on_the_guest_μB": 0.19, "highest_filled_orbital": {"eV": 0.23, "percent_on_the_guest": 19}, "lowest_empty_orbital": {"eV": 0.67, "percent_on_the_guest": 19}}, "0": {"nearest_atoms_Å": {"Ge": [2.55, 2.56, 2.57, 2.57, 2.8, 2.85, 2.87, 2.87, 2.89, 2.91]}, "largest_move_of_a_host_atom_Å": 0.12, "the_cell's_moment_μB": 0, "highest_filled_orbital": {"eV": 0.42, "percent_on_the_guest": 18}, "lowest_empty_orbital": {"eV": 1.26, "percent_on_the_guest": 2}}}}}, "structure": {"host": {"relaxed_in": "r²SCAN", "relaxed_by": "our DFT code", "origin_choice": 2, "cell": {"a": 5.676}, "sites": [["Ge", "8a", 0.125, 0.125, 0.125]], "starting_structure": "a measured one from the Crystallography Open Database"}, "defect_in_r²SCAN": {"supercell_vectors_Å": [[8.515, -8.515, 0.0], [8.515, 0.0, 8.515], [0.0, -8.515, 8.515]], "the_16_nearest_atoms_from_the_guest_by_charge_Å": {"+2": [["Ge", -1.41, 1.39, 1.6], ["Ge", -1.32, -1.68, -1.42], ["Ge", 1.67, 1.31, -1.44], ["Ge", 1.5, -1.53, 1.41], ["Ge", 0.14, 2.71, 0.07], ["Ge", -2.73, -0.16, 0.09], ["Ge", 0.15, -0.17, -2.83], ["Ge", 0.06, -0.1, 2.93], ["Ge", 3.06, -0.14, 0.02], ["Ge", 0.11, -3.09, 0.03], ["Ge", -1.29, 4.09, -1.38], ["Ge", -4.12, 1.26, -1.37], ["Ge", -1.3, 1.27, -4.2], ["Ge", 1.58, 4.11, 1.49], ["Ge", -4.14, -1.61, 1.5], ["Ge", -2.71, 2.67, -2.78]], "+1": [["Ge", -1.43, 1.42, 1.52], ["Ge", -1.42, -1.56, -1.45], ["Ge", 1.57, 1.42, -1.46], ["Ge", 1.51, -1.51, 1.47], ["Ge", 0.07, 2.8, 0.02], ["Ge", -2.81, -0.08, 0.02], ["Ge", 0.07, -0.07, -2.85], ["Ge", 0.05, -0.05, 2.87], ["Ge", 0.05, -2.94, 0.01], ["Ge", 2.94, -0.06, 0.0], ["Ge", -1.36, 4.19, -1.41], ["Ge", -4.2, 1.36, -1.41], ["Ge", -1.36, 1.36, -4.24], ["Ge", 1.5, 4.2, 1.46], ["Ge", -4.2, -1.51, 1.46], ["Ge", 1.49, 1.36, 4.28]], "0": [["Ge", -1.46, 1.47, 1.46], ["Ge", 1.49, -1.47, 1.45], ["Ge", -1.46, -1.48, -1.49], ["Ge", 1.48, 1.46, -1.49], ["Ge", 0.02, 0.0, 2.8], ["Ge", -2.85, 0.0, -0.04], ["Ge", 0.01, 2.86, -0.04], ["Ge", 0.02, -2.87, -0.04], ["Ge", 2.89, -0.01, -0.04], ["Ge", 0.01, -0.01, -2.91], ["Ge", -1.4, -1.42, 4.23], ["Ge", 1.44, 1.42, 4.23], ["Ge", -4.24, -1.42, 1.39], ["Ge", -1.4, -4.27, 1.39], ["Ge", 1.43, 4.26, 1.39], ["Ge", -4.25, 1.42, -1.45]]}}}, "notes": {"on all the methods": ["Charges from +2 to −2 were calculated, in a supercell of 54 atoms whose images lie 12.0 Å apart. There, at one mean-value k-point, away from Γ, VASP relaxed 21 defect structures with PBEsol, and then, with r²SCAN, the best at each charge that the defect held. A relaxation stops, often at its first step in the second functional, once it is predicted to gain under 4 meV more in the first or 8 meV in the second (16 after its first step), and that gain is counted. One that runs out of steps may have up to 50 meV left. The size correction (after Kumagai and Oba) uses a static permittivity of 17.6. Across a direct gap of only 0.35 eV that permittivity may be too large, and so the correction too small. Of the structures in PBEsol, 12 began from random places, at charges of +2, +1 and 0. Where PBEsol left other forms near the best there, the lowest few were relaxed in r²SCAN too. That stage found no clearly lower state that is counted.", "That near the valence-band top, and at so high a charge, (+2/+1) may not lie in the gap at all, given the error of the correction for the cell's size.", "Only its likeliest places and some random ones were calculated, so a lower one may have been missed.", "A guest that takes a host atom's site, and leaves that atom between the others, can count as this defect too, but the search often misses such forms. The values aren't compared with those of the two as separate defects, which may cost less.", "Only the nearest neighbours are listed, so longer bonds may be left out.", "Every value leaves out spin–orbit coupling, which in r²SCAN narrows the host's gap by 0.09 eV (26%).", "The host was relaxed with its symmetry kept. On a coarser k-mesh that both codes took, VASP's gap with the supercell's PAW files differs from our DFT code's in HSE06 by −0.033 eV (−4.3%), and in DD-RSH-CAM by −0.028 eV (−4.0%).", "DD-RSH-CAM's share of exact exchange comes from the electronic permittivity in r²SCAN, and wasn't made self-consistent. Fitted to the screening in the random-phase approximation on r²SCAN's bands, its inverse range is 1.20 Å⁻¹.", "On r²SCAN's lattice Ge's conduction-band bottom lies at Γ in r²SCAN, and in HSE06 the valleys at Γ and L are level to within 0.01 eV. A shallow donor's estimate takes the mass at Γ, which is much lighter, so it is too shallow.", "The search can still miss a lower structure. In 91 settled defects of a random sample, twelve further random starting structures at each charge that they held lowered the least energy at some Fermi level by over 0.1 eV in 11, in r²SCAN's first supercell. The median of those falls was 0.4 eV (17% of the gap), and the largest 1.9 eV. Counting unstable charges too, 27 of 424 states fell by over 0.1 eV. This record's values include no such further random structures.", "To scale any error here, 0.1 eV is 13% of this crystal's gap in HSE06. The tests and other runs of ours that the methods' notes cite mostly used earlier builds of the programs."], "on r²SCAN": ["Aligned by the mean electrostatic potential, HSE06's valence-band top lies 0.14 eV below r²SCAN's, and its conduction-band bottom 0.23 eV above r²SCAN's, whose gap is 0.39 eV with the supercell's settings. Unless it is said below, a deep level stays put while those edges move, so its depth changes by that edge's shift.", "With r²SCAN, VASP also relaxed the states that are stable or nearly so in a larger supercell, of 128 atoms whose images lie 16.1 Å apart, and corrected them likewise. That changed their energies by 0.00 eV at +2, +0.01 eV at +1 and −0.01 eV at 0. In that cell they and the perfect crystal were last relaxed with four k-points in place of one, which by itself changed their energies by up to 0.01 eV. The results include those changes, while the structures and the relaxation that follows a capture are the first cell's. Any other charge takes the change of the nearest one that was repeated. Counting from the valence-band top, the first cell alone gave (+2/+1) at 0.00 eV; (+1/0) at 0.39 eV.", "At a charge of +2, it has 10 Ge at 2.55 to 3.09 Å. At a charge of +1, with one unpaired electron and 30% of the atoms' spin on one Zn, it has 10 Ge at 2.52 to 2.94 Å. At a charge of 0, it has 10 Ge at 2.54 to 2.91 Å.", "At a charge of +1 the defect can capture an electron from the conduction-band bottom, which frees 0.39 eV. The atoms then move, by 1.5 amu^½ Å in mass-weighted distance, and give 0.06 eV to phonons, so the emission peaks at 0.33 eV. They relax too little within the cell for the phonons' energy to be told from noise, but by a classical estimate the band is 0.13 eV wide at half its height at 300 K. As it came, that energy is 22 meV, for a Huang–Rhys factor of 2.8, which is only for information. The two states' parabolas cross 0.45 eV up, which is the classical barrier to capture without light. Any error in HSE06's gap passes into these energies. With so little relaxation the barrier can't be told from noise either. In our tests of an earlier version of this method in GaN, emission peaks were 0.15 to 0.9 eV too low, or 4 to 26% of its gap.", "At a charge of −1, where it isn't stable, the last carriers may be the band's own, which only so small a cell holds near the defect. The level (+2/+1) lies inside r²SCAN's own valence band, and would leave the gap if it moved with that edge to HSE06's.", "The chemical potentials rest on energies at 0 K in r²SCAN, by our DFT code, of the elements, the host and any competing phases, each relaxed within its symmetry and searched for lower magnetic states in small cells. Those phases were picked from lists of known and predicted crystals by earlier calculations and learned potentials' estimates, so one may have been missed. Unmeasured cells that seem to be only the host with a little of the guest weren't counted."], "on HSE06": ["Our DFT code then relaxed the perfect cell and four of the defect's structures in HSE06, on the same lattice. The perfect cell's atoms hardly moved. The valence-band top is the perfect cell's highest level, moved by HSE06's step from its k-point to the true top, and the gap of 0.8 eV is HSE06's by our DFT code.", "At each structure's end our DFT code searched for a lower electronic state, with the net spin free. The atoms were held in that search, so it can miss a state that is lower only once they have moved. For the states that count it found none more than 0.03 eV lower.", "With r²SCAN, VASP also relaxed the states that are stable or nearly so in a larger supercell, of 128 atoms whose images lie 16.1 Å apart, and corrected them likewise. That changed their energies by 0.00 eV at +2, +0.01 eV at +1 and −0.01 eV at 0. In that cell they and the perfect crystal were last relaxed with four k-points in place of one, which by itself changed their energies by up to 0.01 eV. HSE06 wasn't run in that cell, and its energies at those charges are given the same changes. Any other charge takes the change of the nearest one that was repeated.", "As the Fermi level rises through the gap, the defect's charge goes from +2 to +1, then 0. (+2/+1) lies 0.11 eV above the valence-band top and 0.65 eV below the conduction-band bottom. (+1/0) lies 0.47 eV above the valence-band top and 0.28 eV below the conduction-band bottom. No negative state was found to be stable in the gap.", "Counting from the valence-band top, the study from r²SCAN's energies, in the same gap, has (+2/+1) at 0.01 eV; (+1/0) at 0.37 eV.", "At a charge of +2, it has 10 Ge at 2.53 to 3.02 Å. At a charge of +1, with one unpaired electron, it has 10 Ge at 2.52 to 2.94 Å. At a charge of 0, it has 10 Ge at 2.54 to 2.91 Å.", "The defect's own relaxation in HSE06 gained 0.03 eV at +2, 0.00 eV at +1, 0.00 eV at 0 and 0.00 eV at −1.", "At a charge of 0 the defect can capture a hole from the valence-band top, which frees 0.47 eV. The atoms then move, by 1.5 amu^½ Å in mass-weighted distance, and give 0.05 eV to phonons, so the emission peaks at 0.43 eV. They relax too little within the cell for the phonons' energy to be told from noise, but by a classical estimate the band is 0.12 eV wide at half its height at 300 K. As it came, that energy is 27 meV, for a Huang–Rhys factor of 1.8, which is only for information. The two states' parabolas cross 0.93 eV up, which is the classical barrier to capture without light. Any error in HSE06's gap passes into these energies. With so little relaxation the barrier can't be told from noise either. This hybrid's light, as it's calculated here, wasn't checked against measurement."], "on DD-RSH-CAM": ["Our DFT code then relaxed the perfect cell and four of the defect's structures in DD-RSH-CAM, on the same lattice. The perfect cell's atoms hardly moved. The valence-band top is the perfect cell's highest level, moved by DD-RSH-CAM's step from its k-point to the true top, and the gap of 0.7 eV is DD-RSH-CAM's by our DFT code. DD-RSH-CAM's share of exact exchange falls from 100% at short range to 6% at long range, which is the inverse of the crystal's electronic permittivity, and is half way between at 0.4 Å.", "At each structure's end our DFT code searched for a lower electronic state, with the net spin free. The atoms were held in that search, so it can miss a state that is lower only once they have moved. For the states that count it found none more than 0.03 eV lower.", "With r²SCAN, VASP also relaxed the states that are stable or nearly so in a larger supercell, of 128 atoms whose images lie 16.1 Å apart, and corrected them likewise. That changed their energies by 0.00 eV at +2, +0.01 eV at +1 and −0.01 eV at 0. In that cell they and the perfect crystal were last relaxed with four k-points in place of one, which by itself changed their energies by up to 0.01 eV. DD-RSH-CAM wasn't run in that cell, and its energies at those charges are given the same changes. Any other charge takes the change of the nearest one that was repeated.", "As the Fermi level rises through the gap, the defect's charge goes from +2 to +1, then 0. (+2/+1) lies 0.08 eV above the valence-band top and 0.63 eV below the conduction-band bottom. (+1/0) lies 0.43 eV above the valence-band top and 0.28 eV below the conduction-band bottom. No negative state was found to be stable in the gap.", "Counting from the valence-band top, the study from r²SCAN's energies, in HSE06's gap of 0.8 eV, has (+2/+1) at 0.01 eV; (+1/0) at 0.37 eV. That puts (+2/+1) 0.75 eV and (+1/0) 0.39 eV below HSE06's conduction-band bottom.", "At a charge of +2, it has 10 Ge at 2.56 to 3.06 Å. At a charge of +1, with one unpaired electron, it has 10 Ge at 2.54 to 2.93 Å. At a charge of 0, it has 10 Ge at 2.55 to 2.91 Å.", "The defect's own relaxation in DD-RSH-CAM gained 0.03 eV at +2, 0.01 eV at +1, 0.01 eV at 0 and 0.01 eV at −1.", "At a charge of 0 the defect can capture a hole from the valence-band top, which frees 0.43 eV. The atoms then move, by 1.3 amu^½ Å in mass-weighted distance, and give 0.04 eV to phonons, so the emission peaks at 0.39 eV. They relax too little within the cell for the phonons' energy to be told from noise, but by a classical estimate the band is 0.11 eV wide at half its height at 300 K. As it came, that energy is 27 meV, for a Huang–Rhys factor of 1.6, which is only for information. The two states' parabolas cross 0.86 eV up, which is the classical barrier to capture without light. Any error in DD-RSH-CAM's gap passes into these energies. With so little relaxation the barrier can't be told from noise either. This hybrid's light, as it's calculated here, wasn't checked against measurement."]}, "run_times": ["HSE06 single point, with a search for lower states, in our DFT code (54 atoms): 10 s on one H200.", "HSE06 relaxation, with a search for lower states, in our DFT code (54 atoms): 12 s on one H200.", "HSE06 band edges of the host in our DFT code (2 atoms): 6 s on 16 vCPUs (AMD EPYC).", "HSE06 relaxation, with a search for lower states, in our DFT code, 4 runs (55 atoms): 326 to 588 s each on 8 vCPUs (AMD EPYC, Intel Xeon).", "DD-RSH-CAM single point, with a search for lower states, in our DFT code, 2 runs (54 to 55 atoms): 21 to 22 s each on one H200.", "DD-RSH-CAM relaxation, with a search for lower states, in our DFT code (54 atoms): 12 s on one H200.", "DD-RSH-CAM band edges of the host in our DFT code (2 atoms): 5 s on 16 vCPUs (AMD EPYC).", "DD-RSH-CAM relaxation, with a search for lower states, in our DFT code, 4 runs (55 atoms): 239 to 1,013 s each on 8 vCPUs (AMD EPYC, Intel Xeon).", "HSE06 single point, with a search for lower states, in our DFT code (55 atoms): 12 s on one H100.", "HSE06 single point of a reference in our DFT code (2 atoms): 15 s on 8 vCPUs (AMD EPYC).", "r²SCAN single point, with a search for lower states, in our DFT code, 4 runs (54 to 55 atoms): 26 to 66 s each on 8 vCPUs (AMD EPYC, Intel Xeon).", "r²SCAN single point of a reference in our DFT code (2 atoms): 3 s on 8 vCPUs (AMD EPYC).", "G₀W₀ of the host in our DFT code (2 atoms): 5 s on 16 vCPUs (AMD EPYC).", "G₀W₀ of a doped supercell in our DFT code, 2 runs (55 atoms): 169 to 226 s each on 16 vCPUs (Intel Xeon)."]}